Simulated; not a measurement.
{"formula": "Ba3Pd2As3", "space_group": "Cmcm", "property": "optical response and colour of a metal", "method": {"name": "r²SCAN+rVV10", "program": "dft", "known_error": "In our tests on 21 metals, its reflectance near 633 nm missed the measured one by 4 percentage points in the median, but by 19 to 28 in copper, TiN and AuAl₂, and in an earlier test by 38 in VN."}, "notes": ["The spectrum is that of independent particles, without local fields or spin–orbit coupling. The free electrons' damping isn't calculated, but taken as 0.1 eV. The transitions between bands are smeared by 0.1 eV, and their lifetimes, which would smooth peaks and dips, are left out.", "A reflectance is a flat surface's at normal incidence, and the colour is that of its mirror reflection in daylight. They and ε are means over polarisations. The film is free-standing and has that mean ε, and the sunlight is AM1.5G. The sphere is far smaller than the wavelength, and a value for a range is a mean over photon energy.", "The lowest plasmon is taken as the first energy at which ε₁ rises through zero with an ε₂ under 2, or under 5 if that zero is sharp. The strongest peak of energy loss can lie far higher. Over 8 eV ε₁ often grazes zero, so the plasmon can be many eV wide, and another zero could have counted. Its energy hasn't been tested against measurement."], "values": {"unscreened_plasma_energy_of_free_electrons_eV": 1.95, "least_unscreened_plasma_energy_over_polarisations_eV": 0.48, "polarisation_of_plasmon_and_onset": "along a", "lowest_plasmon_eV": 10.97, "interband_onset_eV": null, "reflectance_percent": {"450 nm": 36, "550 nm": 36, "633 nm": 37, "650 nm": 38}, "permittivity_at_633_nm": {"ε1": 7.4, "ε2": 11}, "interband_ε2": {"0.5 eV": 12, "0.75 eV": 4.8, "1 eV": 5.7, "1.25 eV": 6.3, "1.5 eV": 11, "2 eV": 10, "3 eV": 9.1, "5 eV": 7.4}, "colour_CIELAB": {"L*": 67, "a*": 1, "b*": 0, "C*": 1}, "sunlight_absorbed_by_an_opaque_piece_percent": 63, "daylight_through_a_10_nm_film_percent": 40, "width_of_hyperbolic_range_eV": 0.52, "absorption_of_a_small_sphere_in_water_um2_per_um3": {"400 to 700 nm": 14, "700 to 1350 nm": 5.2}, "mean_interband_ε2_from_800_to_2500_nm": 6.9}, "structure": {"cell": {"a": 4.419, "b": 11.797, "c": 16.606}, "sites": [["Ba", "4c", 0, 0.0537, 0.25], ["Ba", "8f", 0, 0.3504, 0.0932], ["Pd", "8f", 0, 0.3618, 0.6215], ["As", "4c", 0, 0.7622, 0.25], ["As", "8f", 0, 0.076, 0.0529]], "relaxed_in": "r²SCAN+rVV10", "starting_structure": "a calculated one from the Alexandria database"}, "ground_state": {"method": "r²SCAN+rVV10", "program": "dft", "energy_above_hull_meV_per_atom": 28, "magnetic_order": "none"}, "notes_on_the_results": {"notes": ["The free electrons' plasma energy is 1.95 eV (3.0 along a, 0.5 along b and 1.5 along c). The plasmon is given for light polarised along a, where the crystal conducts best. That polarisation's ε₁ first rises through zero at 0.97 eV, but with an ε₂ of 4.3 that is too damped to count as a plasmon. With such a loss a zero counts only if its width is under a fifth of its energy, and this one's width is 0.30 eV, which depends on the assumed damping. The lowest zero that is sharp, or has little loss, is the plasmon at 10.97 eV.", "Up to 8 eV, the mean ε₂ of the transitions between bands has a local peak of 11 at 1.6 eV. For light polarised along a, the ε₂ of the transitions between bands is already over 1 at 0.3 eV, the lowest energy that is looked at, so no onset is given. A clear window, in which it stays under 1 just above the plasmon, is looked for only where the plasmon lies under 5 eV.", "At 633 nm, depending on the polarisation, it reflects 38% along a, 39% along b and 36% along c, a contrast of 3 points.", "Between 0.5 and 5 eV, a small sphere of it in water absorbs with its most prominent peak at 0.89 eV, where its cross-section for each volume is 8.0 μm² per μm³ and ε is −2.7 + 4.7i for the polarisation that absorbs most. By 5 eV that cross-section has risen further, to 51. The sphere's plasmon needs ε₁ near −3.5 and a small ε₂.", "From 0.3 eV, the lowest energy that is looked at, to 0.82 eV the crystal is hyperbolic: ε₁ is negative for one polarisation and positive for another, and in both larger in size than ε₂. The loss matters least at 0.60 eV, where ε is −22 + 12i along a, 15 + 2.5i along b and −1.7 + 11i along c. Its upper end is set by the negative ε₁, and just beyond it ε is −5.1 + 5.3i along a."]}, "run_times": {"this_property": ["r²SCAN+rVV10 single point with independent-particle optics (16 atoms, 160 k-points, 40-point k-mesh for the optics, 280 bands, k·p interpolation between the k-points): 70 s on 16 vCPUs (AMD EPYC)."]}}